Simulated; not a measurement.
{"formula": "LiGaSi2O6", "space_group": "C2/c", "property": "point defect", "of": {"defect": "Li on Ga's site"}, "method": {"name": "DD-RSH-CAM supercell at one k-point, with the atoms held where r²SCAN left them after a search in PBEsol, and corrected for its size", "program": "VASP 6.6.1, with our DFT code for the band gap and the permittivities, and pydefect 0.10.1 for the correction"}, "notes": ["Charges from +2 to −2 were calculated, in a supercell of 80 atoms whose images lie 9.6 Å apart. There, at one mean-value k-point, away from Γ, VASP relaxed 19 defect structures with PBEsol, and then, with r²SCAN, the best at each charge that the defect held. A relaxation stops, often at its first step in the second functional, once it is predicted to gain under 4 meV more in the first or 8 meV in the second, and that gain is counted. One that runs out of steps may have up to 50 meV left. The size correction (after Kumagai and Oba) uses a static permittivity of 7.3 to 9.6 by axis.", "The remaining notes are on the crystal's structure and ground state.", "The gap in r²SCAN is typically 20 to 30% too narrow, by our tests."], "caution": "Some of these results are doubtful; see the notes after them.", "structure": {"cell": {"a": 9.563, "b": 8.594, "c": 5.274, "beta": 110.34}, "sites": [["Li", "4e", 0, 0.243, 0.25], ["Ga", "4e", 0, 0.5987, 0.25], ["Si", "8f", 0.2026, 0.0912, 0.7383], ["O", "8f", 0.114, 0.4159, 0.1444], ["O", "8f", 0.133, 0.2616, 0.6707], ["O", "8f", 0.1432, -0.0034, 0.4537]], "relaxed_in": "r²SCAN", "starting_structure": "a measured one from the Crystallography Open Database"}, "values": {"stable_charges": null, "transition_levels": null}, "ground_state": {"method": "r²SCAN", "program": "our DFT code", "energy_above_hull_meV_per_atom": 13, "magnetic_order": "none"}, "notes_on_the_results": {"notes": ["The perfect crystal gains by a distortion that a defect or a carrier set off in another calculation, so it is probably unstable at 0 K, and these numbers are for the undistorted form.", "VASP then ran DD-RSH-CAM on five of the defect's structures and on the perfect cell, with the atoms held. Those are the states that were stable in r²SCAN or might become so, and the hybrid hasn't tested any other charge. The valence-band top is the perfect cell's highest level, moved by r²SCAN's step from its k-point to the true top, and the gap of 8.8 eV is DD-RSH-CAM's by our DFT code. DD-RSH-CAM's share of exact exchange falls from 100% at short range to 34% at long range, which is the inverse of the crystal's electronic permittivity, and is half way between at 0.3 Å.", "Its levels in DD-RSH-CAM aren't settled, since not every run finished soundly.", "Counting from the valence-band top, the study from r²SCAN's energies, in HSE06's gap of 6.5 eV, has (+1/−1) at 0.47 eV; (−1/−2) at 2.04 eV. That puts (+1/−1) 6.04 eV and (−1/−2) 4.47 eV below HSE06's conduction-band bottom.", "These further numbers aren't settled. By DD-RSH-CAM's own states, at +1, 0 and −2, (+1/0) lies 1.34 eV above the valence-band top, and (0/−2) lies 2.99 eV above the valence-band top.", "Another form of this crystal is 1 meV per atom lower, so this one may be unstable to a distortion that this supercell can't hold."], "on_the_method": {"known_error": "This sort of defect wasn't checked systematically, but donors' levels deeper than 0.1 eV were 0.4 eV from measured ones on average, and anion vacancies' 0.2 eV."}}, "run_times": {"this_property": ["Our DFT code, r²SCAN DFPT permittivity and Born charges with their ground state (20 atoms, 48 k-points, further k-points of its own for the field's response): 15 s on 16 vCPUs (AMD EPYC).", "Our DFT code, RPA@r²SCAN dielectric matrix at one q-point with its ground state (20 atoms, 3 k-points, 848 empty bands, 150 eV screening cutoff): 9 s on 16 vCPUs (AMD EPYC).", "Our DFT code, DD-RSH-CAM single point (20 atoms, 30 k-points): 39 s on 16 vCPUs (Intel Xeon).", "Our DFT code, DD-RSH-CAM's screened stand-in single point with band energies (20 atoms, 30 k-points, bands at 1 k-point): 56 s on 16 vCPUs (AMD EPYC).", "Our DFT code, r²SCAN single point (20 atoms, 48 k-points): 9 s on 4 vCPUs (AMD EPYC).", "Our DFT code, HSE06 single point with band energies (20 atoms, 30 k-points, bands at 1 k-point): 46 s on 16 vCPUs (AMD EPYC).", "Our DFT code, r²SCAN single point with band energies (20 atoms, 96 k-points, bands at 4 k-points): 13 s on 4 vCPUs (AMD EPYC).", "Our DFT code, r²SCAN DFPT Γ-point phonons, permittivity and Born charges with their ground state (20 atoms, 48 k-points, further k-points of its own for the field's response): 27 s on 16 vCPUs (AMD EPYC).", "pydefect, finite-size charge corrections, 20 runs: 2 to 3 s each on 4 vCPUs (AMD EPYC), summing to 42 s.", "Its runs, timed or not, include those on the perfect crystal, and the semilocal search for the defect's structures."]}}